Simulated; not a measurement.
{"formula": "Sc4SnN3", "space_group": "P6_3/mmc", "property": "optical response and colour of a metal", "method": {"name": "r²SCAN", "program": "dft", "known_error": "In our tests on 21 metals, its reflectance near 633 nm missed the measured one by 4 percentage points in the median, but by 19 to 28 in copper, TiN and AuAl₂, and in an earlier test by 38 in VN."}, "notes": ["The spectrum is that of independent particles, without local fields or spin–orbit coupling. The free electrons' damping isn't calculated, but taken as 0.1 eV. The transitions between bands are smeared by 0.1 eV, and their lifetimes, which would smooth peaks and dips, are left out.", "A reflectance is a flat surface's at normal incidence, and the colour is that of its mirror reflection in daylight. They and ε are means over polarisations. The film is free-standing and has that mean ε, and the sunlight is AM1.5G. The sphere is far smaller than the wavelength, and a value for a range is a mean over photon energy. The dip is the lowest clear local minimum from 390 to 750 nm, and its place is only rough.", "The lowest plasmon is taken as the first energy at which ε₁ rises through zero with an ε₂ under 2, or under 5 if that zero is sharp. The strongest peak of energy loss can lie far higher. Over 8 eV ε₁ often grazes zero, so the plasmon can be many eV wide, and another zero could have counted. Its energy hasn't been tested against measurement."], "values": {"unscreened_plasma_energy_of_free_electrons_eV": 3.39, "least_unscreened_plasma_energy_over_polarisations_eV": 1.59, "polarisation_of_plasmon_and_onset": "across c", "lowest_plasmon_eV": 13.29, "interband_onset_eV": null, "reflectance_percent": {"450 nm": 34, "550 nm": 35, "633 nm": 43, "650 nm": 46}, "permittivity_at_633_nm": {"ε1": -2.6, "ε2": 7.7}, "dip_in_reflectance": {"wavelength_nm": 560, "reflectance_percent": 34}, "interband_ε2": {"0.5 eV": 34, "0.75 eV": 27, "1 eV": 26, "1.25 eV": 28, "1.5 eV": 21, "2 eV": 7.3, "3 eV": 7.0, "5 eV": 7.1}, "plasmonic_quality_−ε1/ε2_at_633_nm": 0.33, "colour_CIELAB": {"L*": 67, "a*": 1, "b*": 3, "C*": 3}, "sunlight_absorbed_by_an_opaque_piece_percent": 49, "daylight_through_a_10_nm_film_percent": 48, "width_of_hyperbolic_range_eV": 0.0, "absorption_of_a_small_sphere_in_water_um2_per_um3": {"400 to 700 nm": 23, "700 to 1350 nm": 7.5}, "mean_interband_ε2_from_800_to_2500_nm": 27}, "structure": {"cell": {"a": 3.241, "c": 24.748}, "sites": [["Sc", "4e", 0, 0, 0.1511], ["Sc", "4f", "1/3", "2/3", 0.0503], ["Sn", "2c", "1/3", "2/3", 0.25], ["N", "2a", 0, 0, 0], ["N", "4f", "1/3", "2/3", 0.6067]], "relaxed_in": "r²SCAN", "starting_structure": "a guess, made by putting other elements into a known structure and scaling its cell"}, "ground_state": {"method": "r²SCAN", "program": "dft", "energy_above_hull_meV_per_atom": 4, "magnetic_order": "none"}, "notes_on_the_results": {"notes": ["The free electrons' plasma energy is 3.39 eV (4.0 across c and 1.6 along c). The plasmon is given for light polarised across c, where the crystal conducts best. That polarisation's ε₁ first rises through zero at 1.06 eV, but with an ε₂ of 25 that is too damped to count as a plasmon. The lowest zero that is sharp, or has little loss, is the plasmon at 13.29 eV.", "Up to 8 eV, the mean ε₂ of the transitions between bands has local peaks of 9.0 at 3.8 eV and 7.6 at 7.3 eV. For light polarised across c, the ε₂ of the transitions between bands is already over 1 at 0.3 eV, the lowest energy that is looked at, so no onset is given. A clear window, in which it stays under 1 just above the plasmon, is looked for only where the plasmon lies under 5 eV.", "At 633 nm, by axis, ε is −4.6 + 9.6i across c and 1.6 + 4.0i along c. Depending on the polarisation, it reflects 54% across c and 21% along c, a contrast of 33 points.", "Between 0.5 and 5 eV, a small sphere of it in water absorbs with its most prominent peak at 1.76 eV, where its cross-section for each volume is 22 μm² per μm³ and ε is −2.5 + 4.4i for the polarisation that absorbs most. By 5 eV that cross-section has risen further, to 46. The sphere's plasmon needs ε₁ near −3.5 and a small ε₂.", "From 0.3 eV, the lowest energy that is looked at, to 1.06 eV, ε₁ is negative for one polarisation and positive for another, and that is the widest of several such stretches. But to count as hyperbolic it has to be larger in size than ε₂ in both, and no such range is 0.05 eV wide. Within that stretch it comes nearest at 0.49 eV, where ε is −40 + 51i across c and 21 + 27i along c."]}, "run_times": {"this_property": ["r²SCAN single point with independent-particle optics (16 atoms, 338 k-points, 185 bands, k·p interpolation between the k-points): 2.7 min on 4 vCPUs (AMD EPYC)."]}}